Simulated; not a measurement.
{"formula": "PtCuAu", "space_group": "I4mm", "property": "orbital make-up of the electronic states", "method": {"name": "r²SCAN, with Löwdin's projections of the states", "program": "our DFT code", "known_error": "In our tests on 61 crystals, our DFT code and VASP agreed within 0.05 eV on a centre and 1 point on a share nine times in ten, but another choice of orbitals often changes a share by 10 to 60% of itself, and typically moves a centre by 0.1 eV, or by 0.3 for an early metal's d and 0.7 for a metal's p."}, "notes": ["Our DFT code projects the states on free atoms' orbitals, made orthogonal by Löwdin's method, and our own script averages over energy, so counts and shares are approximate.", "A shell's centre is the mean energy of the middle 80% of its filled states, over all its element's atoms, and its marks are the means around their 10% and 90% points. Its count includes its share of the bonds, so a formally empty shell has one too.", "Energies are from the Fermi level, and states are counted down to −12 eV. A shell may have gaps between its marks, so its centre is a mean and needn't be a level. Weight in a distant band can pull a mark far out, and the centre too.", "Densities of states are of both spins, and are converged to about 5%, except beside narrow peaks and in dips. Those at the Fermi level are averaged over about 0.1 eV, so beside a steep edge they take in its tail.", "The rest of the states lies in shells that aren't named, such as most elements' outer s, or in no orbital, as between the atoms. Most metals' empty p shells aren't projected on, so their neighbours' counts and shares take in part of that weight.", "These states are calculated without spin–orbit coupling, which would split Au 5d and Pt 5d."], "values": {"filled_shells": {"Pt 5d": {"electrons_per_atom": 9.2, "centre_eV": -2.8, "lower_mark_eV": -5.5, "upper_mark_eV": -0.7}, "Cu 3d": {"electrons_per_atom": 9.8, "centre_eV": -2.42, "lower_mark_eV": -4.3, "upper_mark_eV": -1.1}, "Au 5d": {"electrons_per_atom": 9.7, "centre_eV": -4.51, "lower_mark_eV": -6.4, "upper_mark_eV": -1.9}}, "states_at_the_fermi_level_per_eV_per_atom": 0.38, "mean_states_per_eV_per_atom_in_ranges_from_the_fermi_level": {"−1.5 to 0 eV": 1.22, "−0.3 to 0 eV": 0.42, "0 to 0.3 eV": 0.35, "0 to 1.5 eV": 0.28}, "shares_at_the_fermi_level_percent": {"Pt 5d": 41, "Cu 3d": 14, "Au 5d": 10, "the rest": 34}, "states_at_the_fermi_level_per_eV_per_atom_of_its_element": {"Pt 5d": 0.47, "Cu 3d": 0.16, "Au 5d": 0.11}}, "structure": {"cell": {"a": 2.823, "c": 11.092}, "sites": [["Pt", "2a", 0, 0, 0], ["Cu", "2a", 0, 0, 0.3489], ["Au", "2a", 0, 0, 0.6872]], "relaxed_in": "r²SCAN", "starting_structure": "a calculated one from the Alexandria database"}, "ground_state": {"method": "r²SCAN", "program": "our DFT code", "energy_above_hull_meV_per_atom": 42, "magnetic_order": "none"}, "notes_on_the_results": {"notes": ["Within 1.5 eV of the Fermi level the density of states, per eV and atom and averaged over about 0.1 eV, is highest (1.79) at −1.00 eV. Within 1.5 eV of the Fermi level it is lowest (0.22) at +1.35 eV."]}, "run_times": {"this_property": ["Our DFT code, r²SCAN single point with density of states (3 atoms, 13×13×13 k-mesh, 24×24×24 k-mesh for the density of states): 42 s on 4 vCPUs (AMD EPYC)."]}}